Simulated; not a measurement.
{"formula": "Pt3Al", "space_group": "I4/mcm", "property": "electron–phonon coupling and superconductivity", "method": {"name": "An attempt at harmonic phonons and their coupling to the electrons by linear response in r²SCAN, without spin–orbit coupling", "program": "dft", "known_error": "In our tests, several metals that have been made had an imaginary phonon in PBEsol, and of the 48 that didn't, three had one in r²SCAN."}, "structure": {"cell": {"a": 5.469, "c": 7.894}, "sites": [["Pt", "4a", 0, 0, 0.25], ["Pt", "8h", 0.2089, 0.7089, 0], ["Al", "4b", 0, 0.5, 0.25]], "relaxed_in": "r²SCAN", "starting_structure": "a calculated one from the Materials Project"}, "values": {"electron_phonon_coupling_lambda": null, "superconducting_temperature_K": null}, "ground_state": {"method": "r²SCAN", "program": "dft", "energy_above_hull_meV_per_atom": 0, "magnetic_order": "none"}, "notes_on_the_results": {"notes": ["No value is given. In r²SCAN it has an imaginary harmonic phonon, of 4.9i meV at q = (0, 0, 1) in the reciprocal axes of the cell that is given. The crystal may distort, or be held by its atoms' own motion, or the functional may be wrong. A mode this small can also come from too few k-points. In that phonon, Pt has 83% of the atoms' mean square displacement and Al 17%. That displacement is 81% in the plane of a and b and 19% along c. Of the mean square motion between Pt and its nearest neighbours (Al and Pt), 1% is along the bonds and the rest across them. Spin–orbit coupling is left out, which may matter with Pt."]}, "run_times": {"this_property": ["r²SCAN single point, 2 runs (8 atoms): 5 s (75 k-points) and 10 s (9×9×9 k-mesh) on 4 vCPUs (AMD EPYC).", "r²SCAN relaxation (8 atoms, 7×7×7 k-mesh, 3 steps): 11 s on 4 vCPUs (AMD EPYC).", "r²SCAN DFPT electron–phonon coupling with its ground state, Boltzmann resistivity and Eliashberg equations, stopped early after an imaginary phonon (8 atoms, 128 k-points, 16-point q-mesh): 80 s on 60 vCPUs (Intel Xeon).", "Together these used 82 vCPU-minutes."]}}